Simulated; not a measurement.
{"formula": "In3AlN4", "space_group": "Cm", "property": "surface energy and band edges", "of": {"face": "(2 0 -1)", "terminations": ["In, with N at 1.27 Å beneath it as cut", "In, with N at 0.67 Å beneath it as cut"]}, "method": {"name": "r²SCAN on a slab, with HSE06 for the band edges that are marked so", "program": "dft", "known_error": "We haven't tested such a face's values against measurement."}, "notes": ["The surface stress is rough: in our test on one face of a metal, it went from 0.8 to 1.9 N/m with the mesh and the thickness.", "The cut breaks 13.9 In–N (2.11 to 2.22 Å) bonds per nm², for the two new faces together.", "The slab's two sides differ, so its energy and stress are their means, and any pair of numbers is in the order of the terminations.", "The slab is bare and stoichiometric. A learned potential (PET-OMat) chose its cut and starting positions, from which r²SCAN relaxed it, with its middle held. A reconstruction may have been missed."], "caution": "Some of these results are doubtful; see the notes after them.", "values": {"mean_surface_energy_J_per_m2": 1.95, "ionisation_energy_eV": null, "electron_affinity_eV": null, "mean_tensile_surface_stress_averaged_over_directions_N_per_m": 0.5, "outer_atoms_move_out_from_slab_middle_A": [{"In": -0.21}, {"In": -0.41}]}, "structure": {"cell": {"a": 12.596, "b": 3.421, "c": 5.952, "beta": 117.86}, "sites": [["In", "2a", 0, 0, 0], ["In", "2a", 0.2424, 0, 0.9055], ["In", "2a", 0.4867, 0, 0.4897], ["Al", "2a", 0.7442, 0, 0.4169], ["N", "2a", 0.1964, 0, 0.2227], ["N", "2a", 0.4326, 0, 0.0973], ["N", "2a", 0.6818, 0, 0.6555], ["N", "2a", 0.9157, 0, 0.5901]], "relaxed_in": "r²SCAN", "starting_structure": "an ordered model of a disordered alloy, made by putting other elements into a structure from the Materials Project or the Crystallography Open Database and relaxing it with the learned potential PET-OMat", "slab": {"atoms": 32, "thickness_A": 20.9, "surface_cell": {"a": 3.42, "b": 6.56, "gamma": 74.9}}}, "ground_state": {"method": "r²SCAN", "program": "dft", "energy_above_hull_meV_per_atom": 69, "magnetic_order": "none"}, "notes_on_the_results": {"notes": ["Once relaxed, the slab seems to have an electric field inside, which tilts its levels from one face to the other. So its levels are unreliable, and aren't given as values.", "Relaxing moves In atoms by up to 1.1 Å, so the values are of a face that has rearranged, and may no longer end as it was cut.", "The slab has no gap, because its faces have states of their own or charge passes between them. Moments or a larger reconstruction could open a gap and lower the energy.", "The remaining notes are on the crystal's structure and ground state.", "At its size, the gap in r²SCAN is typically 20 to 40% too narrow, by our tests, and can be under half the real one."]}, "run_times": {"this_property": ["The learned potential PET-OMat, first guess at the structure, which DFT may not use (8 atoms): 9 s on 4 vCPUs (AMD EPYC).", "The learned potential PET-OMat, screening and relaxations of candidate slabs, 5 runs (at most 128 atoms): from 29 s (1 face) to 4.2 min (14 faces) on 16 vCPUs, summing to 7.6 min.", "r²SCAN relaxation in a fixed cell, 11 runs (cell with vacuum): from 21 s (24 atoms, 28 k-points, 4 steps) to 5.2 min (64 atoms, 36 k-points, 12 steps) on 16 vCPUs (AMD EPYC), summing to 13 min.", "r²SCAN single point, 25 runs: from 12 s (16 atoms, 175 k-points) to 3.2 min (64 atoms, 72 k-points, cell with vacuum) on 16 vCPUs (AMD EPYC), summing to 27 min.", "r²SCAN single point, 4 runs (8 atoms): from 18 s to 20 s (both of those: 315 k-points) on 4 vCPUs (AMD EPYC), summing to 76 s.", "r²SCAN single point with band energies (72 atoms, 15 k-points, bands at 22 k-points, cell with vacuum): 81 s on 16 vCPUs (AMD EPYC).", "r²SCAN single point with band energies, 2 runs (8 atoms, bands at 1 k-point): 9 s (135 k-points) and 12 s (225 k-points) on 4 vCPUs (AMD EPYC).", "HSE06 single point (8 atoms, 135 k-points): 15 s on 16 vCPUs (Intel Xeon).", "HSE06 single point, 4 runs (cell with vacuum): from 6.7 min (48 atoms, 6 k-points) to 36 min (48 atoms, 12 k-points) on 16 vCPUs (AMD EPYC), summing to 64 min.", "Together these used 30 vCPU-hours.", "These runs were for 5 cuts of its faces together."]}}